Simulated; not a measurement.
{"formula": "In5Al", "space_group": "Cm", "property": "plasma frequency and Fermi velocity", "method": {"name": "r²SCAN", "program": "The DFT code and BoltzTraP2 26.3.1", "known_error": "In our tests on 28 metals, its plasma frequencies missed the measured ones by 13% in the median and were mostly too high, most of all in the magnets Fe and FeSn, at 1.7 and 2.6 times the measured."}, "notes": ["BoltzTraP2 interpolated the bands from 2761 irreducible k-points. The sums over the Fermi surface are at 300 K, without spin–orbit coupling. The plasma frequency is Drude's, unscreened. All electrons are taken to have one mean free path λ, which isn't calculated. Correlations that make electrons heavier are left out."], "caution": "The crystal's structure or ground state is in some doubt; see the notes after the results.", "values": {"plasma_frequency_eV": 8.1, "rms_fermi_velocity_1e5_m_per_s": 12.2, "resistivity_times_mean_free_path_1e-16_ohm_m2": 9.67, "lowest_plasma_frequency_eV": 7.21, "highest_plasma_frequency_eV": 8.69, "resistivity_times_mean_free_path_along_best_axis_1e-16_ohm_m2": 8.77, "resistivity_times_mean_free_path_along_worst_axis_1e-16_ohm_m2": 11.6}, "structure": {"cell": {"a": 11.363, "b": 3.142, "c": 8.671, "beta": 102.64}, "sites": [["In", "2a", 0, 0, 0], ["In", "2a", 0.0665, -0.5, 0.3554], ["In", "2a", 0.2715, 0, 0.0766], ["In", "2a", 0.4369, 0, 0.6624], ["In", "2a", 0.7094, 0, 0.7296], ["Al", "2a", 0.8296, 0, 0.3748]], "relaxed_in": "r²SCAN", "starting_structure": "a calculated one from the Alexandria database"}, "ground_state": {"method": "r²SCAN", "program": "dft", "energy_above_hull_meV_per_atom": 85, "magnetic_order": "none"}, "notes_on_the_results": {"notes": ["The plasma frequency is 8.69 eV at 4° from a, 8.33 along b and 7.21 at 4° from the normal to the ab plane, with a root mean square of 8.10. On their own k-mesh, these sums have 0.43 states per eV and atom at the Fermi level.", "The resistivity times λ is 8.77 × 10⁻¹⁶ Ω m² at 2° from a, 9.05 along b and 11.6 at 2° from the normal to the ab plane, with a harmonic mean of 9.67.", "The remaining notes are on the crystal's structure and ground state.", "The crystal's relaxation moved far from the starting structure."]}, "run_times": {"this_property": ["r²SCAN single point with band energies, 7 runs (6 atoms, 324 k-points): from 9 s (bands at 320 k-points) to 79 s (bands at 2,761 k-points) on 16 vCPUs, summing to 3.4 min.", "BoltzTraP2, band interpolation and Boltzmann transport, 4 runs (6 atoms, 7 bands): from 16 s (157 irreducible k-points) to 54 s (2,761 irreducible k-points) on 4 vCPUs (AMD EPYC), summing to 1.8 min.", "Together these used 62 vCPU-minutes."]}}